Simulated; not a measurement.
{"layers_of": "C6H6", "formula": "C6H6", "series": "Only the coverage changes.", "abbreviations": {"C6H6": "benzene, C6H6"}, "face": "Ru(10-15)", "about": "Part of a network of reactions for the thermal atomic layer deposition of Ru on itself. The slab was cut from the crystal at rev-vdW-DF2's lattice (a = 2.711, c = 4.276 Å), and is 7.2 Å thick, with its lowest 50% of atoms held. It has narrow (0001) terraces, between steps of both close-packed sorts. In rev-vdW-DF2's tests of this slab with Cl, CO and an adatom, a finer k-mesh than the energies' moved an energy of adsorption by up to 0.01 eV (0.6%), a wider cell (where the site was the same) by 0.01 eV (0.6%), and more held layers by 0.13 eV (7.0%), where the percentages are of those energies' mean size.", "method": "Plane-wave PAW DFT in our DFT code. rev-vdW-DF2 made the structures and vibrations, from starts that learned potentials proposed, and r²SCAN+rVV10, optB88-vdW and RPBE are single points on those structures. optB88-vdW is close kin to rev-vdW-DF2, so their agreement shows little. RPBE has no dispersion, so it binds large fragments too weakly, to the slab and to each other. A star marks what is adsorbed. Energies are electronic, with no zero-point energy unless they say so. PET-MAD ran with D3 dispersion. The slab is Ru100, with its lowest 50 atoms held, in a cell of 1.69 nm² by 25 Å, with a dipole correction. Its k-mesh is 2×2 shifted for structures and 2×2 shifted for energies, which are extrapolated from a Gaussian smearing of 0.2 eV. Each energy had a search for lower electronic states. rev-vdW-DF2's also tested for a magnet, and the other methods have spin only where it found one. Each layer is the lowest that was found with every copy whole and touching the slab, and with no atom of the slab over about 1.8 Å from its site. It has to repeat with the cell, so an order that doesn't fit is missed. Copies may not come within bonding distance, of about 1.25 single bonds, except by metal, Si or B atoms, or as bare P. Nothing here tests a layer against breaking up, or against a compound of the film. The cell holds only a few copies, and some counts can't pack evenly in it. So where the binding jumps, and by how much, depends on the cell as well as on the ligand. ", "known_errors": ["Against 9 binding energies of H, O and small molecules on Ru, Rh and Ir, derived from measurements, the mean absolute error was 0.33 eV (29% of the mean size) in rev-vdW-DF2, 0.49 (43%) in r²SCAN+rVV10, 0.33 (29%) in optB88-vdW and 0.29 (25%) in RPBE. In rev-vdW-DF2, all of them were too strong. RPBE's error is mostly that of NH₃ and two alkanes, which it binds too weakly or not at all. In rev-vdW-DF2, 7 differences between them of over 0.2 eV (0.61 on average) were 25% off, and 100% had the right sign. So rev-vdW-DF2 missed our pass mark (0.2 eV and 25%, with differences under 50% off and 85% right in sign). Trends between faces are barely tested. No measured case had a halogen, a precursor or a large ligand, or was on Mo or a compound.", "Against the 7 densest layers seen in vacuum on Ru and Rh, the mean absolute error was 0.10 of a layer (17% of the mean size) in rev-vdW-DF2, 0.14 (23%) in r²SCAN+rVV10, 0.10 (17%) in optB88-vdW and 0.08 (14%) in RPBE. Ours end where one more molecule binds by under 30 kT, partly at assumed temperatures, and Cl's and Br's were 56% and 31% too dense in rev-vdW-DF2, though slow sticking may limit the measured ones. Against 2 measured falls of binding with coverage on Ru, the mean absolute error was 0.18 eV (41% of the mean size) in rev-vdW-DF2, 0.15 (34%) in r²SCAN+rVV10, 0.18 (40%) in optB88-vdW and 0.07 (16%) in RPBE. So rev-vdW-DF2 met our pass mark (20% in the layers, and 0.2 eV and 50% in the falls). No measured case was of a large ligand, or on Mo or a compound.", "For 42 random fragments and faces, a search twice as long from another seed differed by 0.010 eV a copy on average over 216 counts (4% of their mean change with coverage), and 0.24 at worst, where no atom of the slab had moved by over 0.8 Å. Where one had, it was 0.037 eV a copy on average over 69 counts (11% of their mean change with coverage), and 0.23 at worst.", "In 54 random cases with no spin in the narrower cells, VASP's r²SCAN+rVV10 gave the changes in a copy's mean energy with coverage within 0.011 eV of this program's on average (2.4% of their mean size), and 0.05 eV at worst."], "search": "At each count the learned potential PET-MAD began 80 to 96 relaxations, of ordered and random arrangements and of changes to the lowest. Another learned potential also ranked the lowest, with short anneals. DFT relaxed up to 5 of each count, and a lower one may exist.", "reaction": "C6H6(g) → C6H6*", "how_to_read": "A further copy's energy is the mean for those added since the row before. Structures have z from the clean slab's highest atom, and leave out H. Distances between copies leave out H.", "clean_face_in_rev-vdW-DF2": {"sides_Å": [[14.21, 0.0], [-6.46, 11.91]], "repeats_of_its_smallest_cell": 5, "work_function_eV": 4.87, "highest_atoms_Å": "Ru 11.88 3.36 -2.30; Ru 13.17 0.98 -2.30; Ru 8.00 10.51 -2.30; Ru 9.29 8.12 -2.30; Ru 10.59 5.74 -2.30; Ru -1.70 11.42 -1.58; Ru -0.40 9.03 -1.58; Ru 0.89 6.65 -1.58; Ru 2.18 4.27 -1.59; Ru 3.47 1.89 -1.58; Ru 10.59 1.12 -1.50; Ru 5.42 10.65 -1.49; Ru 6.71 8.26 -1.49; Ru 8.00 5.88 -1.50; Ru 9.29 3.50 -1.49; Ru -3.00 9.17 -0.91; Ru -1.71 6.79 -0.91; Ru -0.42 4.40 -0.91; Ru 0.88 2.02 -0.91; Ru -4.29 11.55 -0.91; Ru 7.97 1.24 -0.76; Ru 2.80 10.77 -0.77; Ru 4.09 8.39 -0.77; Ru 5.38 6.01 -0.77; Ru 6.68 3.62 -0.77; Ru 12.59 2.20 -0.15; Ru 7.42 11.73 -0.15; Ru 8.71 9.35 -0.15; Ru 10.01 6.97 -0.15; Ru 11.30 4.59 -0.15; Ru 0.31 10.96 0.00; Ru 1.61 8.58 0.00; Ru 2.90 6.20 0.00; Ru 4.19 3.81 0.00; Ru 5.48 1.43 0.00"}, "layers": [{"copies": 1, "per_nm²": 0.6, "each_further_copy_eV": {"rev-vdW-DF2": -2.53, "r²SCAN+rVV10": -2.88, "optB88-vdW": -2.37, "RPBE": -0.94, "range": "1.94 eV, 89% of their mean size (0.51 eV without RPBE)", "signs": "agree"}, "in_rev-vdW-DF2": {"copies_by_their_bonds": {"C to 1 Ru (×6)": 1}, "bonds_to_the_slab_Å": {"C–Ru": "2.15 to 2.52"}, "mean_bader_charge_e": -0.31, "work_function_eV": 4.45, "largest_move_of_a_slab_atom_Å": 0.09, "structure_Å": "C -1.16 2.31 1.96; C -0.13 3.22 1.55; C -0.38 4.62 1.38; C -1.73 5.12 1.71; C -2.78 4.20 2.02; C -2.51 2.78 1.99"}}, {"copies": 2, "per_nm²": 1.2, "each_further_copy_eV": {"rev-vdW-DF2": -2.48, "r²SCAN+rVV10": -2.8, "optB88-vdW": -2.34, "RPBE": -0.88, "range": "1.92 eV, 90% of their mean size (0.46 eV without RPBE)", "signs": "agree"}, "mean_of_all_copies_eV": {"rev-vdW-DF2": -2.51, "r²SCAN+rVV10": -2.84, "optB88-vdW": -2.35, "RPBE": -0.91}, "in_rev-vdW-DF2": {"copies_by_their_bonds": {"C to 1 Ru (×6)": 2}, "bonds_to_the_slab_Å": {"C–Ru": "2.17 to 2.40"}, "to_the_nearest_other_copy_Å": "4.24", "mean_bader_charge_e": -0.36, "work_function_eV": 4.11, "largest_move_of_a_slab_atom_Å": 0.12, "structure_Å": "C -5.42 8.72 2.02; C -4.64 9.90 1.79; C -3.22 9.79 1.47; C -2.60 8.51 1.48; C -3.36 7.32 1.82; C -4.78 7.42 2.02; C 2.60 9.22 1.88; C 1.88 8.02 2.15; C 2.55 6.74 2.15; C 3.96 6.66 1.89; C 4.68 7.88 1.51; C 4.01 9.14 1.50"}}, {"copies": 3, "per_nm²": 1.8, "each_further_copy_eV": {"rev-vdW-DF2": -2.25, "r²SCAN+rVV10": -2.61, "optB88-vdW": -2.1, "RPBE": -0.58, "range": "2.03 eV, 108% of their mean size (0.51 eV without RPBE)", "signs": "agree"}, "mean_of_all_copies_eV": {"rev-vdW-DF2": -2.42, "r²SCAN+rVV10": -2.76, "optB88-vdW": -2.27, "RPBE": -0.8}, "in_rev-vdW-DF2": {"copies_by_their_bonds": {"C to 1 Ru (×6)": 2, "C to 1 Ru (×5)": 1}, "bonds_to_the_slab_Å": {"C–Ru": "2.16 to 2.45"}, "to_the_nearest_other_copy_Å": "3.40 to 3.94", "mean_bader_charge_e": -0.38, "work_function_eV": 3.87, "largest_move_of_a_slab_atom_Å": 0.12, "structure_Å": "C -2.76 9.04 1.41; C -3.63 10.17 1.46; C -5.01 10.03 1.83; C -5.57 8.72 2.01; C -4.70 7.56 2.02; C -3.30 7.72 1.75; C 12.46 4.47 1.90; C 11.05 4.33 2.06; C 10.49 3.07 1.69; C 11.30 1.88 1.72; C 12.68 1.98 2.05; C 13.28 3.26 1.85; C 3.84 6.82 1.89; C 3.16 5.59 2.15; C 3.88 4.34 2.16; C 5.28 4.31 1.88; C 5.96 5.54 1.50; C 5.25 6.78 1.51"}}, {"copies": 4, "per_nm²": 2.4, "each_further_copy_eV": {"rev-vdW-DF2": -2.26, "r²SCAN+rVV10": -2.54, "optB88-vdW": -2.07, "RPBE": -0.28, "range": "2.26 eV, 126% of their mean size (0.47 eV without RPBE)", "signs": "agree"}, "mean_of_all_copies_eV": {"rev-vdW-DF2": -2.38, "r²SCAN+rVV10": -2.71, "optB88-vdW": -2.22, "RPBE": -0.67}, "in_rev-vdW-DF2": {"copies_by_their_bonds": {"C to 1 Ru (×6)": 3, "C to 1 Ru (×5)": 1}, "bonds_to_the_slab_Å": {"C–Ru": "2.15 to 2.51"}, "to_the_nearest_other_copy_Å": "3.40 to 3.73", "mean_bader_charge_e": -0.48, "work_function_eV": 3.66, "largest_move_of_a_slab_atom_Å": 0.17, "structure_Å": "C 13.96 0.15 2.01; C 15.14 0.84 1.61; C 15.14 2.27 1.34; C 13.90 3.00 1.60; C 12.72 2.32 2.03; C 12.72 0.89 2.00; C 5.43 3.26 1.88; C 6.66 3.97 1.52; C 7.87 3.27 1.26; C 7.98 1.81 1.39; C 6.77 1.12 1.83; C 5.55 1.82 2.10; C 1.88 8.04 2.15; C 2.56 6.76 2.14; C 3.96 6.69 1.88; C 4.68 7.90 1.49; C 4.01 9.16 1.49; C 2.60 9.24 1.88; C -3.49 6.84 1.87; C -2.60 7.90 1.50; C -3.03 9.26 1.43; C -4.42 9.55 1.79; C -5.35 8.48 2.00; C -4.90 7.11 1.98"}}, {"copies": 5, "per_nm²": 3.0, "each_further_copy_eV": {"rev-vdW-DF2": 1.18, "r²SCAN+rVV10": 1.09, "optB88-vdW": 1.19, "RPBE": 2.86, "range": "1.77 eV, 112% of their mean size (0.10 eV without RPBE)", "signs": "agree"}, "mean_of_all_copies_eV": {"r²SCAN+rVV10": -1.95, "optB88-vdW": -1.54, "RPBE": 0.04}, "in_rev-vdW-DF2": {"copies_by_their_bonds": {"C to 1 Ru (×6)": 2, "no bond to the slab": 1, "C to 1 Ru (×5)": 1, "C to 1 Ru (×5); C to 2 Ru": 1}, "bonds_to_the_slab_Å": {"C–Ru": "2.15 to 2.46"}, "to_the_nearest_other_copy_Å": "2.93 to 3.53", "mean_bader_charge_e": -0.47, "work_function_eV": 3.54, "largest_move_of_a_slab_atom_Å": 0.19}}, {"copies": 6, "per_nm²": 3.5, "each_further_copy_eV": {"rev-vdW-DF2": 1.15, "r²SCAN+rVV10": 1.0, "optB88-vdW": 1.05, "RPBE": 2.99, "range": "1.99 eV, 129% of their mean size (0.15 eV without RPBE)", "signs": "agree"}, "mean_of_all_copies_eV": {"rev-vdW-DF2": -1.2, "r²SCAN+rVV10": -1.46, "optB88-vdW": -1.1, "RPBE": 0.53}, "in_rev-vdW-DF2": {"copies_by_their_bonds": {"C to 1 Ru (×6)": 2, "C to 1 Ru (×4)": 1, "C to 1 Ru; H to 1 Ru": 1, "C to 1 Ru (×4); C to 2 Ru (×2)": 1, "no bond to the slab": 1}, "bonds_to_the_slab_Å": {"C–Ru": "2.08 to 2.50", "H–Ru": "1.84"}, "to_the_nearest_other_copy_Å": "2.74 to 3.46", "mean_bader_charge_e": -0.43, "work_function_eV": 3.44, "largest_move_of_a_slab_atom_Å": 0.17, "structure_Å": "C 1.06 -0.30 1.72; C -0.18 0.34 1.99; C -0.35 1.80 1.83; C 0.83 2.53 1.40; C 2.05 1.86 1.11; C 2.21 0.42 1.23; C 6.27 6.48 0.99; C 7.64 5.92 0.88; C 8.72 6.70 1.52; C 8.47 8.10 1.78; C 7.26 8.75 1.38; C 6.19 7.95 0.77; C 1.12 6.17 2.77; C 0.59 7.45 2.87; C 1.33 8.60 2.47; C 2.69 8.44 2.07; C 3.27 7.11 2.07; C 2.46 5.97 2.36; C -3.13 7.08 3.98; C -2.94 8.27 3.27; C -2.38 8.26 2.00; C -1.97 7.04 1.41; C -2.12 5.84 2.16; C -2.72 5.86 3.42; C 8.73 1.15 1.21; C 8.60 2.58 1.12; C 9.79 3.45 1.26; C 11.02 2.77 1.64; C 11.19 1.36 1.42; C 10.05 0.60 0.84; C 3.54 1.72 4.59; C 4.06 0.49 4.19; C 5.05 0.44 3.21; C 5.49 1.62 2.60; C 4.99 2.87 3.03; C 4.01 2.91 4.03"}}], "denser_layers": "With 7 copies DFT's relaxations left no such layer: a copy broke up (2 starts); a copy rose out of contact with the slab (1 start). Beyond 4 in the cell further copies are unbound against C6H6(g) in every method, so those rows are forced packings. A real layer may saturate well before that.", "lower_structures": ["In rev-vdW-DF2, with 6 in the cell, a start in which a copy rose out of contact with the slab ended 0.80 eV a cell lower, so that layer is at best metastable."], "whether_the_methods_agree_on_further_copies": {"margin_eV": 0.05, "on_each_member's_sign": {"agree": 6, "disagree": 0}, "on_each_pair's_order": {"agree": 12, "disagree": 1, "too_close_to_tell": 2}}, "run_times": ["a search for a fragment's layers with the learned potential PET-MAD (184 atoms): 7,353 s on 16 vCPUs (AMD EPYC).", "anneals by molecular dynamics, and relaxations with a learned potential, and not DFT, 7 runs (112 to 184 atoms): 96 to 144 s each on one shared H100.", "relaxations with a learned potential, and not DFT, 7 runs (112 to 184 atoms): 1 to 8 s each on one shared H100.", "rev-vdW-DF2 relaxation of a slab in our DFT code, 30 runs (100 to 184 atoms): 60 to 2,726 s each on 16 vCPUs (AMD EPYC, Intel Xeon).", "rev-vdW-DF2 single point on a slab in our DFT code, with a search for lower electronic states, 8 runs (100 to 172 atoms): 44 to 1,265 s each on 16 vCPUs (AMD EPYC, Intel Xeon).", "r²SCAN+rVV10 single point on a slab in our DFT code, with a search for lower electronic states, 7 runs (100 to 172 atoms): 226 to 486 s each on 16 vCPUs (AMD EPYC, Intel Xeon).", "optB88-vdW single point on a slab in our DFT code, with a search for lower electronic states, 7 runs (100 to 172 atoms): 54 to 160 s each on 16 vCPUs (AMD EPYC).", "RPBE single point on a slab in our DFT code, with a search for lower electronic states, 7 runs (100 to 172 atoms): 59 to 111 s each on 16 vCPUs (AMD EPYC, Intel Xeon)."]}